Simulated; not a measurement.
{"formula": "Ni12Al3Si", "space_group": "P4/mmm", "property": "orbital make-up of the electronic states", "method": {"name": "r²SCAN, with Löwdin's projections of the states", "program": "our DFT code", "known_error": "In our tests on 61 crystals, our DFT code and VASP agreed within 0.05 eV on a centre and 1 point on a share nine times in ten, but another choice of orbitals often changes a share by 10 to 60% of itself, and typically moves a centre by 0.1 eV, or by 0.3 for an early metal's d and 0.7 for a metal's p."}, "notes": ["Our DFT code projects the states on free atoms' orbitals, made orthogonal by Löwdin's method, and our own script averages over energy, so counts and shares are approximate.", "A shell's centre is the mean energy of the middle 80% of its filled states, over all its element's atoms, and its marks are the means around their 10% and 90% points. Its count includes its share of the bonds, so a formally empty shell has one too.", "Energies are from the Fermi level, and states are counted down to −12 eV, or −17 for Al 3p and Si 3p. A shell may have gaps between its marks, so its centre is a mean and needn't be a level. Weight in a distant band can pull a mark far out, and the centre too.", "Densities of states are of both spins, and are converged to about 5%, except beside narrow peaks and in dips. Those at the Fermi level are averaged over about 0.1 eV, so beside a steep edge they take in its tail.", "The rest of the states lies in shells that aren't named, such as most elements' outer s, or in no orbital, as between the atoms. Most metals' empty p shells aren't projected on, so their neighbours' counts and shares take in part of that weight."], "caution": "The crystal's structure or ground state is in some doubt; see the notes after the results.", "values": {"filled_shells": {"Ni 3d": {"electrons_per_atom": 8.9, "centre_eV": -2.11, "lower_mark_eV": -4.0, "upper_mark_eV": -0.8}, "Al 3p": {"electrons_per_atom": 2.4, "centre_eV": -4.38, "lower_mark_eV": -7.5, "upper_mark_eV": -1.8}, "Si 3p": {"electrons_per_atom": 3.0, "centre_eV": -5.12, "lower_mark_eV": -7.5, "upper_mark_eV": -2.2}}, "states_at_the_fermi_level_per_eV_per_atom": 0.6, "mean_states_per_eV_per_atom_in_ranges_from_the_fermi_level": {"−1.5 to 0 eV": 1.8, "−0.3 to 0 eV": 0.52, "0 to 0.3 eV": 0.62, "0 to 1.5 eV": 0.43}, "shares_at_the_fermi_level_percent": {"Ni 3d": 84, "Al 3p": 4, "Si 3p": 2, "the rest": 10}, "states_at_the_fermi_level_per_eV_per_atom_of_its_element": {"Ni 3d": 0.67, "Al 3p": 0.14, "Si 3p": 0.18}}, "structure": {"cell": {"a": 3.511, "c": 14.048}, "sites": [["Ni", "1a", 0, 0, 0], ["Ni", "1b", 0, 0, 0.5], ["Ni", "2g", 0, 0, 0.2532], ["Ni", "4i", 0, 0.5, 0.1261], ["Ni", "4i", 0, 0.5, 0.3797], ["Al", "1c", 0.5, 0.5, 0], ["Al", "2h", 0.5, 0.5, 0.2518], ["Si", "1d", 0.5, 0.5, 0.5]], "relaxed_in": "r²SCAN", "starting_structure": "a calculated one from the Alexandria database"}, "ground_state": {"method": "r²SCAN", "program": "our DFT code", "energy_above_hull_meV_per_atom": 2, "magnetic_order": "ferromagnetic"}, "notes_on_the_results": {"notes": ["Within 1.5 eV of the Fermi level the density of states, per eV and atom and averaged over about 0.1 eV, is highest (3.06) at −1.35 eV. It stays above half of that from −2.18 to −0.58 eV, which reaches beyond those 1.5 eV. Within 1.5 eV of the Fermi level it is lowest (0.29) at +0.55 eV.", "The remaining notes are on the crystal's structure and ground state.", "DFT often gives a metal weak moments that the real one lacks, so this one's may not be real."]}, "run_times": {"this_property": ["Our DFT code, r²SCAN single point with density of states (16 atoms, 300 k-points, 1,805-point k-mesh for the density of states, spin-polarised): 64 s on 16 vCPUs (AMD EPYC)."]}}